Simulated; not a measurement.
{"formula": "TiV2Mo6", "space_group": "C2/m", "property": "electric field gradients and quadrupole couplings", "method": {"name": "r²SCAN", "program": "dft", "known_error": "In our tests on 74 crystals, 83 quadrupole couplings of various elements lay typically 10% from the measured ones, and within 25% four times in five, though small ones can be far off."}, "notes": ["The gradients are for atoms at rest. Vzz is the tensor's principal value of largest size. A coupling is the size of eQVzz/h, for the isotope's tabulated quadrupole moment Q (Stone, IAEA, INDC(NDS)-0833, 2021). A site's number counts its element's sites in the structure's order."], "caution": "Some of these results are doubtful; see the notes after them.", "structure": {"cell": {"a": 12.826, "b": 4.361, "c": 5.191, "beta": 110.81}, "sites": [["Ti", "2a", 0, 0, 0], ["V", "4i", 0.1108, 0, 0.5656], ["Mo", "4i", 0.2235, 0, 0.1172], ["Mo", "4i", 0.3337, 0, 0.6691], ["Mo", "4i", 0.4442, 0, 0.2281]], "relaxed_in": "r²SCAN", "starting_structure": "a calculated one from the Alexandria database"}, "values": {"sites": {"Ti": {"Vzz_1e21_V_per_m2": 0.47, "asymmetry": 0.46, "isotope": "49Ti", "quadrupole_coupling_size_MHz": 2.82, "highest_NQR_line_MHz": 0.591}, "V": {"Vzz_1e21_V_per_m2": 0.61, "asymmetry": 0.87, "Vzz_axis": "along its bonds to Mo and Ti", "isotope": "51V", "quadrupole_coupling_size_MHz": 0.766, "highest_NQR_line_MHz": 0.151}, "Mo1": {"Vzz_1e21_V_per_m2": 1.6, "asymmetry": 0.05, "isotope": "95Mo", "quadrupole_coupling_size_MHz": 0.849, "highest_NQR_line_MHz": 0.255}, "Mo2": {"Vzz_1e21_V_per_m2": -0.83, "asymmetry": 0.03, "isotope": "95Mo", "quadrupole_coupling_size_MHz": 0.44, "highest_NQR_line_MHz": 0.132}, "Mo3": {"Vzz_1e21_V_per_m2": 2.53, "asymmetry": 0.65, "isotope": "95Mo", "quadrupole_coupling_size_MHz": 1.35, "highest_NQR_line_MHz": 0.378}}}, "ground_state": {"method": "r²SCAN", "program": "dft", "energy_above_hull_meV_per_atom": 26, "magnetic_order": "none"}, "notes_on_the_results": {"notes": ["By Löwdin's projections, V's d orbitals hold 3.88 electrons, and dxy + dx²−y² − (dxz + dyz)/2 − dz² is +0.01, with z along the axis of Vzz. These counts move charge from anions to cations, so they compare only between sites with like neighbours, and to about 0.03 electron. A positive imbalance makes Vzz more positive, but uneven p orbitals, which aren't counted, often outweigh it.", "At Ti, Mo1, Mo2 and Mo3, a coarser mesh of k-points may change the gradient by up to a quarter, or by 0.04 × 10²¹ V/m² where it is small.", "Where the asymmetry is near 1, Vzz's sign and axis say little."]}, "run_times": {"this_property": ["r²SCAN single point with electric field gradients, 2 runs (9 atoms): 22 s (1,500 k-points) and 40 s (3,087 k-points) on 16 vCPUs (AMD EPYC).", "r²SCAN single point (9 atoms, 768 k-points): 19 s on 16 vCPUs (AMD EPYC).", "Together these used 22 vCPU-minutes."]}}